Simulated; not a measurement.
{"formula": "VZn5", "space_group": "Cmmm", "property": "electric field gradients and quadrupole couplings", "method": {"name": "r²SCAN", "program": "dft", "known_error": "In our tests on 74 crystals, none a known magnet or with a U, 83 quadrupole couplings lay typically 10% from the measured ones, but small ones can be far off, and in four salts with nearly degenerate d orbitals Fe's Mössbauer splittings were mostly 1.6 to 3 times too large."}, "notes": ["The gradients are for atoms at rest. Vzz is the tensor's principal value of largest size. A coupling is the size of eQVzz/h, for the isotope's tabulated quadrupole moment Q (Stone, IAEA, INDC(NDS)-0833, 2021). A site's number counts its element's sites in the structure's order.", "The gradients are those of the magnetic state, whose order, uneven filling of the orbitals or slight distortion can give a site a gradient or an asymmetry that the structure's symmetry forbids. Where it makes a site's atoms differ, the largest is given. An NQR line leaves out the hyperfine field of that order, which would split it.", "The remaining notes are on the crystal's structure and ground state.", "r²SCAN can give a metal moments that are too large, or that the real one lacks, and can choose the wrong order."], "caution": "Some of these results are doubtful; see the notes after them.", "structure": {"cell": {"a": 3.866, "b": 11.047, "c": 3.946}, "sites": [["V", "2a", 0, 0, 0], ["Zn", "2c", 0.5, 0, 0.5], ["Zn", "4i", 0, 0.3272, 0], ["Zn", "4j", 0, 0.1648, 0.5]], "relaxed_in": "r²SCAN", "starting_structure": "a calculated one from the Alexandria database"}, "values": {"sites": {"V": {"Vzz_1e21_V_per_m2": -1.18, "asymmetry": 0.45, "Vzz_axis": "along b", "isotope": "51V", "quadrupole_coupling_size_MHz": 1.48, "highest_NQR_line_MHz": 0.311}, "Zn1": {"Vzz_1e21_V_per_m2": 4.55, "asymmetry": 0.0, "isotope": "67Zn", "quadrupole_coupling_size_MHz": 13.4, "highest_NQR_line_MHz": 4.02}, "Zn2": {"Vzz_1e21_V_per_m2": 1.5, "asymmetry": 0.74, "isotope": "67Zn", "quadrupole_coupling_size_MHz": 4.44, "highest_NQR_line_MHz": 1.23}, "Zn3": {"Vzz_1e21_V_per_m2": -1.8, "asymmetry": 0.67, "isotope": "67Zn", "quadrupole_coupling_size_MHz": 5.31, "highest_NQR_line_MHz": 1.48}}}, "ground_state": {"method": "r²SCAN", "program": "dft", "energy_above_hull_meV_per_atom": 24, "magnetic_order": "antiferromagnetic"}, "notes_on_the_results": {"notes": ["By Löwdin's projections, V's d orbitals hold 4.39 electrons, and dxy + dx²−y² − (dxz + dyz)/2 − dz² is −0.09, with z along the axis of Vzz. These counts move charge from anions to cations, so they compare only between sites with like neighbours, and to about 0.03 electron. A positive imbalance makes Vzz more positive, but uneven p orbitals, which aren't counted, often outweigh it.", "At Zn1, Zn2 and Zn3, a coarser mesh of k-points may change the gradient by up to a quarter, or by 0.04 × 10²¹ V/m² where it is small."]}, "run_times": {"this_property": ["r²SCAN single point with electric field gradients, 2 runs (12 atoms, spin-polarised): 20 s (540 k-points) and 31 s (1,080 k-points) on 16 vCPUs (AMD EPYC).", "r²SCAN single point (12 atoms, 540 k-points, spin-polarised): 28 s on 16 vCPUs (AMD EPYC).", "Together these used 21 vCPU-minutes."]}}